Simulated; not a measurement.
{"formula": "C13H16ClNOS", "space_group": "P-1", "property": "orbital make-up of the electronic states", "method": {"name": "r²SCAN+rVV10, with Löwdin's projections of the states", "program": "our DFT code", "known_error": "In our tests on 61 crystals, our DFT code and VASP agreed within 0.05 eV on a centre and 1 point on a share nine times in ten, but another choice of orbitals often changes a share by 10 to 60% of itself, and typically moves a centre by 0.1 eV, or by 0.3 for an early metal's d and 0.7 for a metal's p."}, "notes": ["Our DFT code projects the states on free atoms' orbitals, made orthogonal by Löwdin's method, and our own script averages over energy, so counts and shares are approximate.", "A shell's centre is the mean energy of the middle 80% of its filled states, over all its element's atoms, and its marks are the means around their 10% and 90% points. Its count includes its share of the bonds, so a formally empty shell has one too.", "Energies are from the valence-band top, and states are counted down to −12 eV. A shell may have gaps between its marks, so its centre is a mean and needn't be a level. Weight in a distant band can pull a mark far out, and the centre too.", "The shares of the highest filled and the lowest empty state are means over any states that are degenerate with them. Those within 0.3 eV can differ, since a flatter band nearby can outweigh that state.", "The rest of the states lies in shells that aren't named, such as most elements' outer s, or in no orbital, as between the atoms.", "The remaining notes are on the crystal's structure and ground state.", "In a crystal of molecules, the gap in r²SCAN+rVV10 was typically 35 to 45% narrower than by G₀W₀ in our tests."], "caution": "Some of these results are doubtful; see the notes after them.", "values": {"filled_shells": {"C 2p": {"electrons_per_atom": 2.8, "centre_eV": -4.58, "lower_mark_eV": -8.8, "upper_mark_eV": -0.8}, "H 1s": {"electrons_per_atom": 0.7, "centre_eV": -5.16, "lower_mark_eV": -9.0, "upper_mark_eV": -2.2}, "O 2p": {"electrons_per_atom": 4.8, "centre_eV": -3.18, "lower_mark_eV": -7.6, "upper_mark_eV": -0.2}, "N 2p": {"electrons_per_atom": 2.8, "centre_eV": -6.05, "lower_mark_eV": -10.2, "upper_mark_eV": -1.9}, "S 3p": {"electrons_per_atom": 3.5, "centre_eV": -3.65, "lower_mark_eV": -7.5, "upper_mark_eV": -1.8}, "Cl 3p": {"electrons_per_atom": 5.7, "centre_eV": -0.37, "lower_mark_eV": -1.2, "upper_mark_eV": -0.1}}, "shares_within_0.3_eV_of_the_valence_band_top_percent": {"Cl 3p": 56, "C 2p": 24, "O 2p": 14, "H 1s": 3, "S 3p": 1, "the rest": 2}, "shares_within_0.3_eV_of_the_conduction_band_bottom_percent": {"C 2p": 55, "S 3p": 21, "N 2p": 15, "H 1s": 2, "the rest": 6}, "shares_of_the_highest_filled_state_percent": {"Cl 3p": 56, "C 2p": 22, "O 2p": 16, "H 1s": 3, "S 3p": 1, "the rest": 2}, "shares_of_the_lowest_empty_state_percent": {"C 2p": 55, "S 3p": 21, "N 2p": 13, "H 1s": 3, "the rest": 7}}, "structure": {"cell": {"a": 6.824, "b": 9.069, "c": 10.918, "alpha": 74.43, "beta": 75.54, "gamma": 88.06}, "sites": [["C", "2i", 0.0058, 0.1287, 0.1327], ["C", "2i", 0.0358, 0.7311, 0.945], ["C", "2i", 0.0858, 0.3285, 0.9289], ["C", "2i", 0.1693, 0.0473, 0.0835], ["C", "2i", 0.2289, 0.1021, 0.4019], ["C", "2i", 0.251, 0.2482, 0.8798], ["C", "2i", 0.2897, 0.5445, 0.6059], ["C", "2i", 0.2913, 0.1074, 0.9579], ["C", "2i", 0.3816, 0.3042, 0.742], ["C", "2i", 0.3767, 0.4972, 0.1714], ["C", "2i", 0.4374, 0.1435, 0.3061], ["C", "2i", 0.469, 0.7181, 0.6798], ["C", "2i", 0.496, 0.5674, 0.7363], ["H", "2i", 0.0503, 0.437, 0.8686], ["H", "2i", 0.0886, 0.9182, 0.7689], ["H", "2i", 0.1254, 0.1952, 0.381], ["H", "2i", 0.143, 0.1374, 0.5749], ["H", "2i", 0.1647, 0.668, 0.908], ["H", "2i", 0.1681, -0.0009, 0.3882], ["H", "2i", 0.1933, 0.4849, 0.5679], ["H", "2i", 0.1979, 0.9363, 0.1437], ["H", "2i", 0.3198, 0.2608, 0.6748], ["H", "2i", 0.253, 0.5601, 0.2175], ["H", "2i", 0.312, 0.4054, 0.1449], ["H", "2i", 0.418, 0.0438, 0.9186], ["H", "2i", 0.4212, 0.1627, 0.2058], ["H", "2i", 0.4647, 0.9534, 0.6745], ["H", "2i", 0.4642, 0.5771, 0.0819], ["H", "2i", 0.5372, 0.2667, 0.735], ["O", "2i", 0.2463, 0.0756, 0.5329], ["N", "2i", 0.3905, 0.4718, 0.6927], ["S", "2i", 0.3174, 0.7354, 0.5719], ["Cl", "2i", 0.0689, 0.7139, 0.368]], "relaxed_in": "r²SCAN+rVV10", "starting_structure": "a measured one from the Crystallography Open Database"}, "ground_state": {"method": "r²SCAN+rVV10", "program": "our DFT code", "energy_above_hull_meV_per_atom": 170, "magnetic_order": "none"}, "notes_on_the_results": {"notes": ["What a shell has below the lowest energy that is counted, as in the 2s bands of N, O and F, is left out, so its count can be short. That limit may run through a band here, so the marks and centres of N 2p may depend on it.", "The remaining notes are on the crystal's structure and ground state.", "Its volume ends 6% smaller than in the measured structure from which it began. The calculation leaves out thermal and zero-point expansion."]}, "run_times": {"this_property": ["Our DFT code, r²SCAN+rVV10 single point with density of states (66 atoms, 36 k-points, 378-point k-mesh for the density of states): 3.1 min on 16 vCPUs (AMD EPYC)."]}}